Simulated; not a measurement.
{"formula": "Sc11Ru4Sn9", "space_group": "Cmmm", "property": "magnetic ground state among collinear orders", "method": {"name": "r²SCAN", "program": "dft", "known_error": "On metals with no moment on V to Ni or in an f shell in our tests, it told rightly whether a magnet has a net moment or is an antiferromagnet in 4 of 7, gave moments to 7 of 18 that have no magnetic order, and made weak magnets' moments several times too large. Its competing phases and elements may have used any of our builds. Put on one zero, their energies agreed within 0.13 meV per atom in nine of ten, but about one magnetic run in fifty ended in another state."}, "notes": ["The moments are spins alone, and a site's is that within a sphere whose radius is about 0.4 of its atom's shortest bond.", "A label such as Sc1 counts that element's sites, in the structure's order.", "The values with spin–orbit coupling rest on a further run, with no atom moved and the spins started along c. All the others leave it out.", "The polarisation is averaged over about 0.1 eV.", "r²SCAN can give a metal moments that are too large, or that the real one lacks, and can choose the wrong order."], "caution": "Some of these results are doubtful; see the notes after them.", "structure": {"cell": {"a": 13.946, "b": 20.926, "c": 3.393}, "sites": [["Sc", "2a", 0, 0, 0], ["Sc", "4g", 0.3127, 0, 0], ["Sc", "4i", 0, 0.1551, 0], ["Sc", "4i", 0, 0.3749, 0], ["Sc", "8p", 0.2432, 0.1715, 0], ["Ru", "8q", 0.1561, 0.3962, 0.5], ["Sn", "2c", 0.5, 0, 0.5], ["Sn", "8q", 0.1075, 0.2636, 0.5], ["Sn", "8q", 0.1481, 0.073, 0.5]], "relaxed_in": "r²SCAN", "starting_structure": "a calculated one from the Alexandria database"}, "values": {"magnetic_order": "ferromagnetic", "kind_of_order_is_decided_in_this_method": false, "net_moment_μB_per_formula_unit": 1.49, "magnetisation_T": 0.035, "site_moments_μB": {"Sc1": 0.41, "Sc3": 0.4}, "spin_polarisation_at_fermi_level_percent": 2, "with_spin_orbit": {"sizes_of_spin_moments_μB": {"Sc": {"from": 0.0, "to": 0.43}}, "net_spin_moment_μB_per_formula_unit": 1.69}, "without_it_on_the_same_k_points": {"sizes_of_spin_moments_μB": {"Sc": {"from": 0.0, "to": 0.43}}, "net_spin_moment_μB_per_formula_unit": 1.69}, "list_of_orders": [{"order": "spins opposed in none of the Sc1–Sc1 pairs at 3.39 Å and all of the Sc3–Sc3 pairs at 8.02 Å", "energy_meV_per_magnetic_atom": -1.6}, {"order": "spins opposed in none of the Sc1–Sc1 pairs at 3.39 Å and half of the Sc3–Sc3 pairs at 8.02 Å", "energy_meV_per_magnetic_atom": -1.2}, {"order": "parallel spins", "energy_meV_per_magnetic_atom": 0}]}, "ground_state": {"method": "r²SCAN", "program": "dft", "energy_above_hull_meV_per_atom": 64}, "notes_on_the_results": {"notes": ["By their coarse meshes of k-points, the list's energies can be several meV off.", "The magnetic order is undecided, since the lowest states are too close to rank with confidence. One of them has opposed spins and no net moment, and the values are for another.", "No state is clearly lower than this one, of those found from 15 collinear starts. The list's distances and energies, per magnetic atom, are from rougher runs with fewer k-points, on the structure relaxed from parallel spins. With the full k-points, and relaxed only where that promised a gain, the best other state lies 0.7 meV per magnetic atom lower. That is so slight that parallel spins are shown by convention. The list leaves out further states, from +6.1 up. The atoms that count as magnetic here are 3/11 of the Sc."]}}